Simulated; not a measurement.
{"formula": "Li3VF6", "space_group": "Pna2_1", "property": "infrared spectrum", "method": {"name": "r²SCAN+U (U = 1 eV on V), from the harmonic vibrations at Γ and the Born charges, with those charges from Berry phases, and with the electronic permittivity in HSE06", "program": "dft", "known_error": "In our tests of r²SCAN on 200 measured infrared and Raman lines of 41 crystals, half of the frequencies were within 1.6% and nine in ten within 7%, soft ones worst, but no intensity was compared with a measurement; none of those tests was on a magnet."}, "notes": ["In our tests HSE06's electronic permittivity was 5% below the measured one in MnO, and 7 to 25% below PBEsol+U's in four oxides.", "By symmetry, the optical modes are 30A2, seen in Raman spectra alone; and 29A1 + 29B1 + 29B2, seen in both Raman and infrared spectra.", "Only a few kinds of bond are examined in naming a mode's motion, so it may also stretch others.", "The lines are at their harmonic, transverse frequencies. Stability away from Γ wasn't calculated. Intensities are areas, averaged over directions and for a mole of the formula as it's written. A relative one has the largest as 100, and is null where symmetry forbids the line. Brackets give the direction of the field that is absorbed. Only the main shares of the kinetic energy are given.", "The remaining notes are on the crystal's structure and ground state.", "In our tests on five chlorides and bromides, the gap in r²SCAN with a U was up to 1.5 eV too narrow. We have tested no fluoride, whose gap may be several eV too narrow.", "r²SCAN+U can choose the wrong magnetic order, or give one to a crystal that really has none."], "caution": "Some of these results are doubtful; see the notes after them.", "values": {"infrared_active_lines": 87, "strongest_line_cm-1": 489, "its_intensity_km_per_mol": 336, "total_intensity_km_per_mol": 3331, "highest_polar_longitudinal_frequency_cm-1": 674, "lines": [{"frequency_cm-1": 74, "symmetry": "A1 (∥ c)", "relative_intensity": 0, "raman_active": true, "kinetic_energy": "F 74%, V 21%"}, {"frequency_cm-1": 79, "symmetry": "A2", "relative_intensity": null, "raman_active": true, "kinetic_energy": "F 65%, V 23%"}, {"frequency_cm-1": 82, "symmetry": "B2 (∥ b)", "relative_intensity": 0, "raman_active": true, "kinetic_energy": "F 77%, V 18%"}, {"frequency_cm-1": 90, "symmetry": "B2 (∥ b)", "relative_intensity": 2, "raman_active": true, "kinetic_energy": "F 77%"}, {"frequency_cm-1": 99, "symmetry": "B1 (∥ a)", "relative_intensity": 1, "raman_active": true, "kinetic_energy": "F 73%, V 22%"}, {"frequency_cm-1": 103, "symmetry": "A1 (∥ c)", "relative_intensity": 2, "raman_active": true, "kinetic_energy": "F 60%, V 25%, Li 15%"}, {"frequency_cm-1": 112, "symmetry": "A2", "relative_intensity": null, "raman_active": true, "kinetic_energy": "F 61%, V 32%"}, {"frequency_cm-1": 114, "symmetry": "B1 (∥ a)", "relative_intensity": 2, "raman_active": true, "kinetic_energy": "F 66%, V 26%"}, {"frequency_cm-1": 121, "symmetry": "B2 (∥ b)", "relative_intensity": 1, "raman_active": true, "kinetic_energy": "F 65%, V 32%"}, {"frequency_cm-1": 121, "symmetry": "A1 (∥ c)", "relative_intensity": 2, "raman_active": true, "kinetic_energy": "F 85%"}, {"frequency_cm-1": 130, "symmetry": "A2", "relative_intensity": null, "raman_active": true, "kinetic_energy": "F 86%"}, {"frequency_cm-1": 137, "symmetry": "A1 (∥ c)", "relative_intensity": 0, "raman_active": true, "kinetic_energy": "F 82%"}, {"frequency_cm-1": 149, "symmetry": "A2", "relative_intensity": null, "raman_active": true, "kinetic_energy": "F 87%"}, {"frequency_cm-1": 153, "symmetry": "B1 (∥ a)", "relative_intensity": 0, "raman_active": true, "kinetic_energy": "F 83%"}, {"frequency_cm-1": 155, "symmetry": "B1 (∥ a)", "relative_intensity": 0, "raman_active": true, "kinetic_energy": "F 88%"}, {"frequency_cm-1": 156, "symmetry": "B2 (∥ b)", "relative_intensity": 3, "raman_active": true, "kinetic_energy": "F 77%"}, {"frequency_cm-1": 166, "symmetry": "A2", "relative_intensity": null, "raman_active": true, "kinetic_energy": "F 85%"}, {"frequency_cm-1": 170, "symmetry": "B2 (∥ b)", "relative_intensity": 9, "raman_active": true, "kinetic_energy": "F 87%"}, {"frequency_cm-1": 173, "symmetry": "A2", "relative_intensity": null, "raman_active": true, "kinetic_energy": "F 65%, V 24%"}, {"frequency_cm-1": 174, "symmetry": "B1 (∥ a)", "relative_intensity": 5, "raman_active": true, "kinetic_energy": "F 75%, Li 20%"}, {"frequency_cm-1": 176, "symmetry": "A1 (∥ c)", "relative_intensity": 5, "raman_active": true, "kinetic_energy": "F 87%"}, {"frequency_cm-1": 178, "symmetry": "A2", "relative_intensity": null, "raman_active": true, "kinetic_energy": "F 90%"}, {"frequency_cm-1": 183, "symmetry": "A1 (∥ c)", "relative_intensity": 4, "raman_active": true, "kinetic_energy": "F 89%"}, {"frequency_cm-1": 187, "symmetry": "A2", "relative_intensity": null, "raman_active": true, "kinetic_energy": "F 85%"}, {"frequency_cm-1": 188, "symmetry": "B1 (∥ a)", "relative_intensity": 0, "raman_active": true, "kinetic_energy": "F 91%"}, {"frequency_cm-1": 188, "symmetry": "A1 (∥ c)", "relative_intensity": 0, "raman_active": true, "kinetic_energy": "F 58%, V 21%, Li 21%"}, {"frequency_cm-1": 198, "symmetry": "B2 (∥ b)", "relative_intensity": 0, "raman_active": true, "kinetic_energy": "F 89%"}, {"frequency_cm-1": 205, "symmetry": "B1 (∥ a)", "relative_intensity": 0, "raman_active": true, "kinetic_energy": "F 85%"}, {"frequency_cm-1": 208, "symmetry": "A1 (∥ c)", "relative_intensity": 0, "raman_active": true, "kinetic_energy": "F 78%, Li 20%"}, {"frequency_cm-1": 213, "symmetry": "B2 (∥ b)", "relative_intensity": 0, "raman_active": true, "kinetic_energy": "F 59%, Li 39%"}, {"frequency_cm-1": 215, "symmetry": "A2", "relative_intensity": null, "raman_active": true, "kinetic_energy": "F 60%, Li 35%"}, {"frequency_cm-1": 216, "symmetry": "B1 (∥ a)", "relative_intensity": 1, "raman_active": true, "kinetic_energy": "F 62%, Li 35%"}, {"frequency_cm-1": 220, "symmetry": "A1 (∥ c)", "relative_intensity": 3, "raman_active": true, "kinetic_energy": "F 80%"}, {"frequency_cm-1": 229, "symmetry": "A2", "relative_intensity": null, "raman_active": true, "kinetic_energy": "F 77%, Li 17%"}, {"frequency_cm-1": 231, "symmetry": "B1 (∥ a)", "relative_intensity": 36, "raman_active": true, "kinetic_energy": "F 64%, Li 32%"}, {"frequency_cm-1": 231, "symmetry": "B2 (∥ b)", "relative_intensity": 0, "raman_active": true, "kinetic_energy": "F 84%"}, {"frequency_cm-1": 232, "symmetry": "B1 (∥ a)", "relative_intensity": 0, "raman_active": true, "kinetic_energy": "F 51%, V 29%, Li 19%"}, {"frequency_cm-1": 238, "symmetry": "A2", "relative_intensity": null, "raman_active": true, "kinetic_energy": "F 59%, Li 32%"}, {"frequency_cm-1": 238, "symmetry": "A1 (∥ c)", "relative_intensity": 13, "raman_active": true, "kinetic_energy": "F 50%, Li 48%"}, {"frequency_cm-1": 244, "symmetry": "A2", "relative_intensity": null, "raman_active": true, "kinetic_energy": "F 84%"}, {"frequency_cm-1": 247, "symmetry": "B2 (∥ b)", "relative_intensity": 21, "raman_active": true, "kinetic_energy": "F 67%, Li 28%"}, {"frequency_cm-1": 247, "symmetry": "A2", "relative_intensity": null, "raman_active": true, "kinetic_energy": "F 72%, Li 25%"}, {"frequency_cm-1": 248, "symmetry": "B1 (∥ a)", "relative_intensity": 15, "raman_active": true, "kinetic_energy": "F 53%, Li 44%"}, {"frequency_cm-1": 251, "symmetry": "A1 (∥ c)", "relative_intensity": 3, "raman_active": true, "kinetic_energy": "F 69%, Li 30%"}, {"frequency_cm-1": 252, "symmetry": "B2 (∥ b)", "relative_intensity": 10, "raman_active": true, "kinetic_energy": "F 60%, Li 38%", "motion": "stretches Li–F"}, {"frequency_cm-1": 254, "symmetry": "B2 (∥ b)", "relative_intensity": 3, "raman_active": true, "kinetic_energy": "F 79%, Li 19%"}, {"frequency_cm-1": 259, "symmetry": "A2", "relative_intensity": null, "raman_active": true, "kinetic_energy": "F 61%, Li 36%", "motion": "stretches Li–F"}, {"frequency_cm-1": 262, "symmetry": "A1 (∥ c)", "relative_intensity": 8, "raman_active": true, "kinetic_energy": "F 77%, Li 19%"}, {"frequency_cm-1": 263, "symmetry": "B1 (∥ a)", "relative_intensity": 16, "raman_active": true, "kinetic_energy": "F 64%, Li 35%"}, {"frequency_cm-1": 276, "symmetry": "A2", "relative_intensity": null, "raman_active": true, "kinetic_energy": "Li 50%, F 48%", "motion": "stretches Li–F"}, {"frequency_cm-1": 277, "symmetry": "A1 (∥ c)", "relative_intensity": 22, "raman_active": true, "kinetic_energy": "F 50%, Li 48%", "motion": "stretches Li–F"}, {"frequency_cm-1": 283, "symmetry": "B1 (∥ a)", "relative_intensity": 1, "raman_active": true, "kinetic_energy": "Li 60%, F 38%", "motion": "stretches Li–F"}, {"frequency_cm-1": 287, "symmetry": "B2 (∥ b)", "relative_intensity": 28, "raman_active": true, "kinetic_energy": "F 57%, Li 33%"}, {"frequency_cm-1": 292, "symmetry": "B2 (∥ b)", "relative_intensity": 3, "raman_active": true, "kinetic_energy": "F 68%, Li 31%"}, {"frequency_cm-1": 293, "symmetry": "A1 (∥ c)", "relative_intensity": 2, "raman_active": true, "kinetic_energy": "Li 61%, F 39%", "motion": "stretches Li–F"}, {"frequency_cm-1": 293, "symmetry": "B2 (∥ b)", "relative_intensity": 6, "raman_active": true, "kinetic_energy": "F 67%, Li 29%"}, {"frequency_cm-1": 294, "symmetry": "B1 (∥ a)", "relative_intensity": 15, "raman_active": true, "kinetic_energy": "F 72%, Li 19%"}, {"frequency_cm-1": 296, "symmetry": "A1 (∥ c)", "relative_intensity": 14, "raman_active": true, "kinetic_energy": "F 65%, Li 22%"}, {"frequency_cm-1": 297, "symmetry": "B1 (∥ a)", "relative_intensity": 2, "raman_active": true, "kinetic_energy": "F 79%"}, {"frequency_cm-1": 304, "symmetry": "A2", "relative_intensity": null, "raman_active": true, "kinetic_energy": "Li 59%, F 37%", "motion": "stretches Li–F"}, {"frequency_cm-1": 306, "symmetry": "A2", "relative_intensity": null, "raman_active": true, "kinetic_energy": "F 81%"}, {"frequency_cm-1": 309, "symmetry": "A1 (∥ c)", "relative_intensity": 22, "raman_active": true, "kinetic_energy": "F 56%, Li 40%", "motion": "stretches Li–F"}, {"frequency_cm-1": 313, "symmetry": "B2 (∥ b)", "relative_intensity": 0, "raman_active": true, "kinetic_energy": "F 62%, Li 20%, V 19%"}, {"frequency_cm-1": 314, "symmetry": "B2 (∥ b)", "relative_intensity": 12, "raman_active": true, "kinetic_energy": "Li 58%, F 42%", "motion": "stretches Li–F"}, {"frequency_cm-1": 314, "symmetry": "A1 (∥ c)", "relative_intensity": 1, "raman_active": true, "kinetic_energy": "F 78%"}, {"frequency_cm-1": 318, "symmetry": "B1 (∥ a)", "relative_intensity": 0, "raman_active": true, "kinetic_energy": "F 61%, Li 36%", "motion": "stretches Li–F"}, {"frequency_cm-1": 320, "symmetry": "B1 (∥ a)", "relative_intensity": 24, "raman_active": true, "kinetic_energy": "F 55%, Li 38%", "motion": "stretches Li–F"}, {"frequency_cm-1": 320, "symmetry": "B2 (∥ b)", "relative_intensity": 34, "raman_active": true, "kinetic_energy": "F 52%, Li 39%", "motion": "stretches Li–F"}, {"frequency_cm-1": 324, "symmetry": "A2", "relative_intensity": null, "raman_active": true, "kinetic_energy": "Li 58%, F 33%", "motion": "stretches Li–F"}, {"frequency_cm-1": 331, "symmetry": "A1 (∥ c)", "relative_intensity": 4, "raman_active": true, "kinetic_energy": "F 58%, Li 38%", "motion": "stretches Li–F"}, {"frequency_cm-1": 338, "symmetry": "B2 (∥ b)", "relative_intensity": 3, "raman_active": true, "kinetic_energy": "F 53%, Li 47%", "motion": "stretches Li–F"}, {"frequency_cm-1": 342, "symmetry": "A2", "relative_intensity": null, "raman_active": true, "kinetic_energy": "Li 64%, F 35%", "motion": "stretches Li–F"}, {"frequency_cm-1": 343, "symmetry": "B1 (∥ a)", "relative_intensity": 2, "raman_active": true, "kinetic_energy": "F 75%, Li 23%"}, {"frequency_cm-1": 349, "symmetry": "A1 (∥ c)", "relative_intensity": 21, "raman_active": true, "kinetic_energy": "Li 66%, F 34%", "motion": "stretches Li–F"}, {"frequency_cm-1": 359, "symmetry": "A2", "relative_intensity": null, "raman_active": true, "kinetic_energy": "F 56%, Li 41%", "motion": "stretches Li–F"}, {"frequency_cm-1": 360, "symmetry": "B1 (∥ a)", "relative_intensity": 0, "raman_active": true, "kinetic_energy": "Li 67%, F 30%", "motion": "stretches Li–F"}, {"frequency_cm-1": 361, "symmetry": "B2 (∥ b)", "relative_intensity": 46, "raman_active": true, "kinetic_energy": "F 51%, Li 46%", "motion": "stretches Li–F"}, {"frequency_cm-1": 369, "symmetry": "B1 (∥ a)", "relative_intensity": 0, "raman_active": true, "kinetic_energy": "F 67%, Li 32%"}, {"frequency_cm-1": 369, "symmetry": "B2 (∥ b)", "relative_intensity": 19, "raman_active": true, "kinetic_energy": "F 48%, Li 48%", "motion": "stretches Li–F"}, {"frequency_cm-1": 374, "symmetry": "A2", "relative_intensity": null, "raman_active": true, "kinetic_energy": "Li 57%, F 37%", "motion": "stretches Li–F"}, {"frequency_cm-1": 374, "symmetry": "A1 (∥ c)", "relative_intensity": 54, "raman_active": true, "kinetic_energy": "Li 51%, F 43%", "motion": "stretches Li–F"}, {"frequency_cm-1": 382, "symmetry": "A2", "relative_intensity": null, "raman_active": true, "kinetic_energy": "Li 53%, F 46%", "motion": "stretches Li–F"}, {"frequency_cm-1": 387, "symmetry": "B2 (∥ b)", "relative_intensity": 0, "raman_active": true, "kinetic_energy": "F 47%, Li 46%", "motion": "stretches Li–F"}, {"frequency_cm-1": 405, "symmetry": "A1 (∥ c)", "relative_intensity": 30, "raman_active": true, "kinetic_energy": "Li 51%, F 48%", "motion": "stretches Li–F"}, {"frequency_cm-1": 406, "symmetry": "B1 (∥ a)", "relative_intensity": 16, "raman_active": true, "kinetic_energy": "Li 78%, F 21%", "motion": "stretches Li–F"}, {"frequency_cm-1": 419, "symmetry": "A2", "relative_intensity": null, "raman_active": true, "kinetic_energy": "F 67%, Li 33%", "motion": "stretches Li–F"}, {"frequency_cm-1": 421, "symmetry": "A1 (∥ c)", "relative_intensity": 26, "raman_active": true, "kinetic_energy": "F 49%, Li 41%", "motion": "stretches Li–F"}, {"frequency_cm-1": 422, "symmetry": "B2 (∥ b)", "relative_intensity": 22, "raman_active": true, "kinetic_energy": "Li 61%, F 37%", "motion": "stretches Li–F"}, {"frequency_cm-1": 424, "symmetry": "B1 (∥ a)", "relative_intensity": 30, "raman_active": true, "kinetic_energy": "Li 55%, F 42%", "motion": "stretches Li–F"}, {"frequency_cm-1": 432, "symmetry": "A1 (∥ c)", "relative_intensity": 4, "raman_active": true, "kinetic_energy": "Li 81%, F 18%", "motion": "stretches Li–F"}, {"frequency_cm-1": 433, "symmetry": "A2", "relative_intensity": null, "raman_active": true, "kinetic_energy": "Li 50%, F 49%", "motion": "stretches Li–F"}, {"frequency_cm-1": 436, "symmetry": "B1 (∥ a)", "relative_intensity": 8, "raman_active": true, "kinetic_energy": "Li 61%, F 38%", "motion": "stretches Li–F"}, {"frequency_cm-1": 437, "symmetry": "A1 (∥ c)", "relative_intensity": 19, "raman_active": true, "kinetic_energy": "Li 52%, F 46%", "motion": "stretches Li–F"}, {"frequency_cm-1": 439, "symmetry": "B2 (∥ b)", "relative_intensity": 0, "raman_active": true, "kinetic_energy": "Li 65%, F 34%", "motion": "stretches Li–F"}, {"frequency_cm-1": 446, "symmetry": "A2", "relative_intensity": null, "raman_active": true, "kinetic_energy": "Li 71%, F 28%", "motion": "stretches Li–F"}, {"frequency_cm-1": 459, "symmetry": "B2 (∥ b)", "relative_intensity": 0, "raman_active": true, "kinetic_energy": "Li 57%, F 39%", "motion": "stretches Li–F"}, {"frequency_cm-1": 473, "symmetry": "A1 (∥ c)", "relative_intensity": 3, "raman_active": true, "kinetic_energy": "F 46%, Li 37%, V 17%", "motion": "stretches Li–F and V–F"}, {"frequency_cm-1": 476, "symmetry": "B2 (∥ b)", "relative_intensity": 9, "raman_active": true, "kinetic_energy": "F 47%, Li 43%"}, {"frequency_cm-1": 485, "symmetry": "B1 (∥ a)", "relative_intensity": 33, "raman_active": true, "kinetic_energy": "F 60%, Li 29%", "motion": "stretches V–F and Li–F"}, {"frequency_cm-1": 486, "symmetry": "A2", "relative_intensity": null, "raman_active": true, "kinetic_energy": "Li 53%, F 38%"}, {"frequency_cm-1": 489, "symmetry": "B2 (∥ b)", "relative_intensity": 100, "raman_active": true, "kinetic_energy": "F 51%, V 36%", "motion": "stretches V–F"}, {"frequency_cm-1": 489, "symmetry": "B1 (∥ a)", "relative_intensity": 9, "raman_active": true, "kinetic_energy": "F 54%, Li 32%", "motion": "stretches Li–F and V–F"}, {"frequency_cm-1": 499, "symmetry": "B1 (∥ a)", "relative_intensity": 78, "raman_active": true, "kinetic_energy": "F 63%, Li 21%, V 17%", "motion": "stretches V–F and Li–F"}, {"frequency_cm-1": 512, "symmetry": "A1 (∥ c)", "relative_intensity": 86, "raman_active": true, "kinetic_energy": "F 55%, V 36%", "motion": "stretches V–F"}, {"frequency_cm-1": 519, "symmetry": "B2 (∥ b)", "relative_intensity": 0, "raman_active": true, "kinetic_energy": "F 53%, V 34%", "motion": "stretches V–F"}, {"frequency_cm-1": 524, "symmetry": "A2", "relative_intensity": null, "raman_active": true, "kinetic_energy": "F 52%, V 33%, Li 15%", "motion": "stretches V–F"}, {"frequency_cm-1": 533, "symmetry": "A1 (∥ c)", "relative_intensity": 0, "raman_active": true, "kinetic_energy": "F 84%", "motion": "stretches V–F"}, {"frequency_cm-1": 540, "symmetry": "B1 (∥ a)", "relative_intensity": 0, "raman_active": true, "kinetic_energy": "F 45%, V 34%, Li 21%", "motion": "stretches V–F"}, {"frequency_cm-1": 545, "symmetry": "A1 (∥ c)", "relative_intensity": 3, "raman_active": true, "kinetic_energy": "F 63%, V 32%", "motion": "stretches V–F"}, {"frequency_cm-1": 550, "symmetry": "A1 (∥ c)", "relative_intensity": 0, "raman_active": true, "kinetic_energy": "Li 58%, F 21%, V 21%"}, {"frequency_cm-1": 556, "symmetry": "B2 (∥ b)", "relative_intensity": 1, "raman_active": true, "kinetic_energy": "F 64%, V 20%, Li 16%", "motion": "stretches V–F"}, {"frequency_cm-1": 558, "symmetry": "A2", "relative_intensity": null, "raman_active": true, "kinetic_energy": "F 62%, Li 22%, V 16%", "motion": "stretches V–F"}, {"frequency_cm-1": 568, "symmetry": "B1 (∥ a)", "relative_intensity": 3, "raman_active": true, "kinetic_energy": "Li 41%, V 33%, F 26%", "motion": "stretches V–F"}, {"frequency_cm-1": 593, "symmetry": "B1 (∥ a)", "relative_intensity": 1, "raman_active": true, "kinetic_energy": "F 59%, Li 40%", "motion": "stretches Li–F"}, {"frequency_cm-1": 608, "symmetry": "A2", "relative_intensity": null, "raman_active": true, "kinetic_energy": "F 49%, V 41%", "motion": "stretches V–F"}, {"frequency_cm-1": 623, "symmetry": "A2", "relative_intensity": null, "raman_active": true, "kinetic_energy": "F 46%, Li 38%, V 16%", "motion": "stretches Li–F and V–F"}, {"frequency_cm-1": 626, "symmetry": "B2 (∥ b)", "relative_intensity": 4, "raman_active": true, "kinetic_energy": "F 46%, Li 39%, V 15%", "motion": "stretches Li–F and V–F"}]}, "structure": {"cell": {"a": 9.477, "b": 8.46, "c": 5.01}, "sites": [["Li", "4a", 0.1014, 0.0559, 0], ["Li", "4a", 0.1246, 0.6351, 0.4931], ["Li", "4a", 0.1496, 0.4473, 0.9959], ["V", "4a", 0.1288, 0.2593, 0.498], ["F", "4a", 0.0097, 0.4191, 0.6779], ["F", "4a", 0.0202, 0.0918, 0.6519], ["F", "4a", 0.0221, 0.2555, 0.1669], ["F", "4a", 0.2311, 0.4389, 0.3495], ["F", "4a", 0.241, 0.2639, 0.82], ["F", "4a", 0.2505, 0.1072, 0.3135]], "relaxed_in": "r²SCAN+U (U = 1 eV on V)", "starting_structure": "a calculated one from the Materials Cloud three-dimensional crystals database, as copied in the data set Massive Atomic Diversity"}, "ground_state": {"method": "r²SCAN+U", "program": "dft", "energy_above_hull_meV_per_atom": 0, "magnetic_order": "ferromagnetic", "kind_of_order_is_decided_in_this_method": false}, "notes_on_the_results": {"notes": ["The second strongest line, at 512 cm⁻¹, is 86% as strong as the strongest, so a small error could make them change places.", "The Born charges, as means over directions and each element's atoms, are 1.10 for Li, 3.16 for V and −1.08 for F. A line's dipole needn't follow from the mean Born charges, since their principal values run from −1.70 to −0.66 for F.", "The remaining notes are on the crystal's structure and ground state.", "The magnetic order is undecided, since the lowest states are too close to rank with confidence.", "The gap depends on the order: in r²SCAN+U and on the same k-points, another state, with opposed spins and no net moment, has a gap that is 0.06 eV wider."]}, "run_times": {"this_property": ["r²SCAN+U finite-difference Γ-point phonons with their ground state (40 atoms, 54 k-points, spin-polarised): 2.7 h on 16 vCPUs (Intel Xeon).", "r²SCAN+U single point with Berry-phase polarisation, 61 runs (40 atoms, 72 k-points, spin-polarised): 40 s to 3.9 min each on 16 vCPUs, summing to 98 min.", "HSE06 single point (40 atoms, 12 k-points, spin-polarised): 7.4 min on 16 vCPUs (Intel Xeon).", "HSE06 DFPT permittivity and Born charges with their ground state (40 atoms, 12 k-points, further k-points of its own for the field's response, spin-polarised): 14 min on 32 vCPUs (Intel Xeon).", "Together these used 79 vCPU-hours."]}}